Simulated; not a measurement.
{"formula": "MgSn(BO3)2", "space_group": "R-3", "property": "point defect", "of": {"defect": "O vacancy"}, "method": {"name": "r²SCAN supercell at one k-point, searched from several starting structures in PBEsol, corrected for its size, and set against HSE06's band edges", "program": "VASP 6.6.1, with our DFT code for the band edges and the permittivity, and pydefect 0.10.1 for the correction", "known_error": "Seven anion vacancies' levels were 0.6 eV from measured ones on average; formation energies were 0.5 eV off for Schottky and Frenkel pairs, nearly all in halides, and a like calculation of neutral oxygen vacancies was 0.8 eV off."}, "notes": ["Charges from +2 to 0 were calculated, in a supercell of 110 atoms whose images lie 10.3 Å apart. There, at one mean-value k-point, away from Γ, VASP relaxed five defect structures with PBEsol, and then, with r²SCAN, the best at each charge that the defect held. A relaxation stops, often at its first step in the second functional, once it is predicted to gain under 4 meV more in the first or 8 meV in the second, and that gain is counted. One that runs out of steps may have up to 50 meV left. The size correction (after Kumagai and Oba) uses a static permittivity of 7.4 to 8.4 by axis.", "The remaining notes are on the crystal's structure and ground state.", "The gap in r²SCAN is typically 20 to 30% too narrow, by our tests."], "caution": "Some of these results are doubtful; see the notes after them.", "structure": {"cell": {"a": 4.715, "c": 14.937}, "sites": [["Mg", "3a", 0, 0, 0], ["Sn", "3b", 0, 0, 0.5], ["B", "6c", 0, 0, 0.248], ["O", "18f", 0.0024, 0.2932, 0.2485]], "relaxed_in": "r²SCAN", "starting_structure": "a calculated one from the Materials Project"}, "values": {"host_band_gap_eV": 5.84, "stable_charges": [2, 0], "further_charges_may_be_stable": true, "transition_levels": [{"charges": "+2/0", "above_valence_band_eV": 2.83, "below_conduction_band_eV": 3.01}], "formation_energy_with_fermi_level_at_valence_band_top_eV": {"+2": -2.91, "+1": 0.12, "0": 2.75}, "formation_energy_with_fermi_level_in_mid_gap_eV": 2.75, "growth_for_these_energies": {"favours_the_defect": "most", "chemical_potentials_from_elements_at_0_K_eV": {"O": -2.91}, "in_equilibrium_with": ["elemental Sn", "solid Mg₂B₂O₅ from the Materials Project", "solid MgB₄O₇ from the Materials Project"]}, "opposite_growth": {"chemical_potentials_from_elements_at_0_K_eV": {"O": -1.1}, "in_equilibrium_with": ["O₂ gas at 1000 K and 1 bar"], "adds_to_formation_energy_eV": 1.81}, "capture_of_a_carrier": {"charge_before": 1, "captures": "hole", "zero_phonon_line_eV": 3.04, "relaxation_energy_eV": 1.81, "mean_phonon_energy_meV": 67, "huang_rhys_factor": 27.0, "classical_barrier_to_nonradiative_capture_eV": 0.21, "emission_peak_if_radiative_eV": 1.23, "emission_width_at_300_K_eV": 0.88}}, "ground_state": {"method": "r²SCAN", "program": "our DFT code", "energy_above_hull_meV_per_atom": 0, "magnetic_order": "none"}, "notes_on_the_results": {"notes": ["Aligned by the mean electrostatic potential, HSE06's valence-band top lies 0.89 eV below r²SCAN's, and its conduction-band bottom 0.25 eV above r²SCAN's, whose gap is 4.70 eV with the supercell's settings. These values leave out spin–orbit coupling, which hardly changes the ground state's gap. Unless it is said below, a deep level stays put while those edges move, so its depth changes by that edge's shift.", "The level (+2/0) takes more than one electron at once (negative U), and there the charge +1 lies 0.20 eV higher.", "At a charge of +2, its nearest B (at first 1.38 Å away) moves about 0.55 Å outwards. At a charge of 0, its nearest B (at first 1.38 Å away) moves about 0.1 Å inwards.", "At a charge of +1 the defect can capture a hole from the valence-band top, which frees 3.04 eV. The atoms then move, by 3.8 amu^½ Å in mass-weighted distance, and give 1.81 eV to phonons, so the emission peaks at 1.23 eV. Of that relaxation, 0.37 eV is the correction for the cell's size, mostly for the ions' polarisation beyond it. The motion and its forces are only those within the cell. By the forces that set off that motion, the phonons' mean energy is 67 meV, and so the Huang–Rhys factor is 27. That makes the band 0.82 eV wide at half its height in the cold, and 0.88 eV at 300 K. The two states' parabolas cross 0.21 eV up, which is the classical barrier to capture without light. Any error in HSE06's gap passes into these energies. This capture is at the level (+2/+1), 3.04 eV above the valence-band top and 2.81 eV below the conduction-band bottom. That isn't among the levels above, since the state at a charge of +1 misses being stable by 0.20 eV where it comes nearest. In that state, with one unpaired electron and 42% of the atoms' spin on one Sn and one B, its nearest B (at first 1.38 Å away) moves about 0.2 Å outwards. Stiff modes rule the phonons' mean energy, so the Huang–Rhys factor is a lower bound. The hole is taken from its band's edge, though by this method it first traps itself in this crystal, by 0.70 eV, which would lower the zero-phonon line by as much. In our tests in GaN, this method's emission peaks were 0.15 to 0.9 eV too low.", "No run was made at a negative charge, since the search stops where PBEsol shows no level of the defect's own for more electrons, so such a state isn't ruled out.", "O₂ is taken as no richer than at 1000 K and 1 bar, and all else is at 0 K. With the Fermi level less than 1.46 eV above the valence-band top its energy is below zero, so it would form until it had pushed the Fermi level back.", "HSE06 often makes so wide a gap too narrow, by a few tenths of an eV or, in the widest, by over 2 eV, so levels may lie further from one edge or both than is given, and one just inside the true gap may be missed. The edges' error also passes into the formation energies of charged states, and of those with a shallow or localised carrier."]}, "run_times": {"this_property": ["Our DFT code, r²SCAN single point (10 atoms, 100 k-points): 6 s on 4 vCPUs (AMD EPYC).", "Our DFT code, HSE06 single point with band energies (10 atoms, 4×4×4 k-mesh, bands at 1 k-point): 15 s on 16 vCPUs (AMD EPYC).", "Our DFT code, r²SCAN single point with band energies (10 atoms, 200 k-points, bands at 4 k-points): 8 s on 4 vCPUs (AMD EPYC).", "Our DFT code, r²SCAN DFPT Γ-point phonons, permittivity and Born charges with their ground state (10 atoms, 100 k-points, further k-points of its own for the field's response): 16 s on 16 vCPUs (AMD EPYC).", "pydefect, finite-size charge corrections, 8 runs: 2 to 3 s each on 4 vCPUs, summing to 21 s.", "Its runs, timed or not, include those on the perfect crystal, and any on an element, but not those behind its hull of competing phases."]}}